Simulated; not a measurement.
{"formula": "Rb2K2OI2", "space_group": "I4/mmm", "property": "point defect", "of": {"defect": "Ba on K's site"}, "method": {"name": "r²SCAN+rVV10 supercell at one k-point, searched from several starting structures in PBEsol, relaxed in VASP, given its energies by single points in our DFT code, corrected for its size, and set against HSE06's band edges", "program": "VASP 6.6.1 for the supercells' structures, with our DFT code for their energies, our DFT code for the band edges and the permittivity, and pydefect 0.10.1 for the correction", "known_error": "Twenty donors' levels were 0.15 eV from measured ones on average, but the seven deeper than 0.1 eV were 0.4 off and the worst 1.4; formation energies were 0.5 eV off for Schottky and Frenkel pairs, nearly all in halides, and a like calculation of neutral oxygen vacancies was 0.8 eV off. All those tests but the oxygen vacancies' had VASP's energies for the supercells, and not our DFT code's. The cells weren't relaxed again in our DFT code, which would usually change the energies only slightly."}, "notes": ["Charges from +1 to −1 were calculated, in a supercell of 56 atoms whose images lie 10.6 Å apart. There, at one mean-value k-point, away from Γ, VASP relaxed seven defect structures with PBEsol, and then, with r²SCAN+rVV10, the best at each charge that the defect held. A relaxation stops, often at its first step in the second functional, once it is predicted to gain under 4 meV more in the first or 8 meV in the second, and that gain is counted. One that runs out of steps may have up to 50 meV left. The size correction (after Kumagai and Oba) uses a static permittivity of 5.6 to 6.0 by axis.", "The remaining notes are on the crystal's structure and ground state.", "The gap in r²SCAN+rVV10 is typically 20 to 30% too narrow, by our tests."], "caution": "Some of these results are doubtful; see the notes after them.", "structure": {"cell": {"a": 5.289, "c": 17.948}, "sites": [["Rb", "4e", 0, 0, 0.1495], ["K", "4c", 0, 0.5, 0], ["O", "2a", 0, 0, 0], ["I", "4e", 0, 0, 0.3583]], "relaxed_in": "r²SCAN+rVV10", "starting_structure": "a calculated one, made by putting other elements into a structure from the Materials Project or the Crystallography Open Database and relaxing it with the learned potential PET-OMat"}, "values": {"host_band_gap_eV": 2.44, "stable_charges": [1, 0], "further_charges_may_be_stable": true, "transition_levels": [{"charges": "+1/0", "above_valence_band_eV": 2.3, "below_conduction_band_eV": 0.14, "kind": "shallow donor"}], "formation_energy_with_fermi_level_at_valence_band_top_eV": {"+1": -0.85, "0": 1.45}, "formation_energy_with_fermi_level_in_mid_gap_eV": 0.37, "growth_for_these_energies": {"favours_the_defect": "most", "chemical_potentials_from_elements_at_0_K_eV": {"Ba": -1.8, "K": 0.0}, "in_equilibrium_with": ["elemental K", "solid BaO from the Materials Project", "solid RbI from the Materials Project"]}}, "ground_state": {"method": "r²SCAN+rVV10", "program": "our DFT code", "energy_above_hull_meV_per_atom": 0, "magnetic_order": "none"}, "notes_on_the_results": {"notes": ["Aligned by the mean electrostatic potential, HSE06's valence-band top lies 0.67 eV below r²SCAN+rVV10's, and its conduction-band bottom 0.19 eV above r²SCAN+rVV10's, whose gap is 1.58 eV with the supercell's settings. These values leave out spin–orbit coupling, which hardly changes the ground state's gap. Unless it is said below, a deep level stays put while those edges move, so its depth changes by that edge's shift.", "The formation energies and levels are from single points in our DFT code with r²SCAN+rVV10, at the same k-point, on the structures that VASP relaxed: the perfect cell's and the defect's at a charge of +1. The elements' energies are our DFT code's too, as the chemical potentials are. The structures, the spins, the orbitals that decide which states count and the band masses are VASP's. So are r²SCAN's own gap and band edges above. Any other structure's energy is VASP's, plus the two codes' difference at the nearest of those charges.", "The level (+1/0) is shallow: no deeper state of its electron was found by a search that began in PBEsol, and a hydrogen-like model with a calculated band mass of 0.35 free-electron masses binds it by roughly 0.14 eV.", "At a charge of +1, it has 2 O at 2.52 Å and 4 I at 3.62 Å, where K had 2 O at 2.64 Å and 4 I at 3.67 Å.", "At a charge of −1 the extra electrons spread widely from each of the search's usual starting structures that settled in PBEsol, whose conduction band lies too low. So two distorted starting structures were relaxed again at a k-point where that band lies 0.77 eV higher. None gave a settled structure with those electrons localised in the gap. A DX centre isn't ruled out.", "I₂ and O₂ are taken as no richer than at 1000 K and 1 bar, and all else is at 0 K. With the Fermi level less than 0.85 eV above the valence-band top its energy is below zero, so it would form until it had pushed the Fermi level back.", "Only the nearest neighbours are listed, so longer bonds may be left out. HSE06 often makes so wide a gap too narrow, by a few tenths of an eV or, in the widest, by over 2 eV, so levels may lie further from one edge or both than is given, and one just inside the true gap may be missed. The edges' error also passes into the formation energies of charged states, and of those with a shallow or localised carrier."]}, "run_times": {"this_property": ["Our DFT code, r²SCAN single point, 2 runs (7 atoms): 6 s (147 k-points) and 7 s (36 k-points) on 4 vCPUs.", "Our DFT code, r²SCAN single point with band energies, 3 runs (7 atoms): from 5 s (36 k-points, bands at 4 k-points) to 11 s (72 k-points, bands at 4 k-points) on 4 vCPUs, summing to 27 s.", "Our DFT code, HSE06 single point (7 atoms, 75 k-points): 34 s on 16 vCPUs (Intel Xeon).", "Our DFT code, r²SCAN DFPT Γ-point phonons, permittivity and Born charges with their ground state (7 atoms, 75 k-points, further k-points of its own for the field's response): 29 s on 16 vCPUs (Intel Xeon).", "pydefect, finite-size charge corrections, 7 runs: 2 to 4 s each on 4 vCPUs, summing to 20 s.", "Our DFT code, r²SCAN+rVV10 single point, 3 runs (56 atoms, 1 k-point): from 58 s to 3.8 min (spin-polarised) on 4 vCPUs (Intel Xeon), summing to 6.3 min.", "Our DFT code, r²SCAN+rVV10 single point with band energies (7 atoms, 72 k-points, bands at 4 k-points): 11 s on 4 vCPUs (Intel Xeon).", "Its runs, timed or not, include those on the perfect crystal, and any on an element, but not those behind its hull of competing phases."]}}